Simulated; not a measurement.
{"formula": "RbPb2Br5", "space_group": "I4/mcm", "property": "relaxed structure and ground state", "method": {"name": "BLYP", "program": "dft", "in_general": "The crystal is relaxed with density functional theory in a plane-wave PAW code, using BLYP, a GGA functional, with spin. DFT starts from a learned potential's guess (PET-MAD or PET-OMat) where that lies near the starting structure, and from the starting structure too where the guess goes far. A few collinear magnetic orders are tried wherever a moment survives, and the relaxation keeps the starting symmetry unless such an order lowers it. All this is at 0 K, for perfectly ordered crystals, without zero-point energy, spin–orbit coupling, a Hubbard U or long-range dispersion forces.", "caveats": ["Spin–orbit coupling, which is left out, may narrow this gap. In our tests on 186 insulators with lead, pooled over methods from PBE and r²SCAN to hybrids and G₀W₀, it took 0.3 eV off the gap in the median, and up to 1.4."]}, "structure": {"cell": {"a": 8.867, "c": 16.006}, "sites": [["Rb", "4a", 0, 0, 0.25], ["Pb", "8h", 0.1781, 0.6781, 0], ["Br", "4c", 0, 0, 0], ["Br", "16l", 0.1577, 0.6577, 0.3716]], "relaxed_in": "BLYP", "starting_structure": "a measured one from the Crystallography Open Database", "before_relaxation": {"space_group": "I4/mcm", "cell": {"a": 8.41, "c": 14.5}, "sites": [["Rb", "4a", 0, 0, 0.25], ["Pb", "8h", 0.158, 0.658, 0], ["Br", "4c", 0, 0, 0], ["Br", "16l", 0.163, 0.663, 0.365]]}}, "values": {"volume_Å3_per_atom": 39.32, "density_g_per_cm3": 4.75, "formation_energy_eV_per_atom": -1.199, "band_gap_eV": 2.96, "least_direct_gap_eV": 2.99, "magnetic_order": "none"}, "measured": ["Measured at an unlisted temperature: a = 8.410 Å and c = 14.500 Å (Journal of the Chemical Society, page 119, 1937; COD 1010211). Cells that old were often given in kX units, and so may be 0.2% too short. The relaxed volume is 22.7% larger. In the measured cell, the relaxed fractional coordinates put every atom within 0.24 Å of its measured place."], "notes_on_the_results": {"notes": ["Relaxed RbPb₂Br₅: space group I4/mcm, 16 atoms in the primitive cell, 39.32 Å³ per atom, 4.75 g/cm³", "Neighbours: Rb has 10 Br (8 at 3.87 and 2 at 4.00 Å). Pb has 4 Br (2 at 2.91 and 2 at 3.26 Å, the nearest two 90° apart) [PbBr₄, all to one side, with angles of 79, 90 and 148°; 4 more Br at 3.62 Å]. Br1 has 4 Pb at 3.26 Å and 2 Rb at 4.00 Å. Br2 has 1 Pb at 2.91 Å and 2 Rb at 3.87 Å.", "Formation energy: −1.199 eV per atom, from bcc Rb (space group Im-3m), fcc Pb (space group Fm-3m) and solid Br₂ (space group Cmce).", "Magnetism: no moments survive from a start with parallel spins.", "Band gap (BLYP): 2.96 eV, indirect, from a point near k = (0.5, 0, 0.03) to the zone-boundary point k = (0, 0, 1). The least direct gap is 2.99 eV, at the zone-boundary point k = (0, 0, 1). Spin–orbit coupling, which is left out, may narrow this gap. In our tests on 186 insulators with lead, pooled over methods from PBE and r²SCAN to hybrids and G₀W₀, it took 0.3 eV off the gap in the median, and up to 1.4. Here k is in the reciprocal axes of the conventional cell."]}, "run_times": {"this_calculation": ["BLYP single point (16 atoms, 16 k-points, spin-polarised): 16 s on 4 vCPUs (Intel Xeon).", "BLYP relaxation, 2 runs (16 atoms, 16 k-points): 12 s (2 steps) and 26 s (7 steps) on 4 vCPUs (Intel Xeon).", "BLYP relaxation (16 atoms, 75 k-points, 2 steps): 10 s on 16 vCPUs (Intel Xeon).", "BLYP single point with band energies, 2 runs (16 atoms, 16 k-points): 21 s (bands at 36 k-points) and 24 s (bands at 38 k-points) on 4 vCPUs (Intel Xeon).", "Together these used 9.3 vCPU-minutes."]}}